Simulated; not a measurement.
{"formula": "ZnGaAsS", "space_group": "R3m", "property": "surface energy and band edges", "of": {"face": "(1 0 -1 1)", "terminations": ["Zn, with As at 0.42 Å beneath it as cut", "S, with Ga at 0.41 Å beneath it as cut"]}, "method": {"name": "r²SCAN on a slab", "program": "dft"}, "notes": ["The cut breaks 7.9 Zn–S (2.40 Å) and 3.9 Ga–As (2.41 Å) bonds per nm², for the two new faces together.", "The slab's two sides differ, so its energy and stress are their means, and any pair of numbers is in the order of the terminations.", "The slab is bare and stoichiometric. A learned potential (PET-OMat) chose its cut.", "The remaining notes are on the crystal's structure and ground state.", "The gap in r²SCAN is typically 20 to 30% too narrow, by our tests."], "caution": "Some of these results are doubtful; see the notes after them.", "structure": {"cell": {"a": 3.922, "c": 19.163}, "sites": [["Zn", "3a", 0, 0, 0], ["Ga", "3a", 0, 0, 0.4974], ["As", "3a", 0, 0, 0.8732], ["S", "3a", 0, 0, 0.3748]], "relaxed_in": "r²SCAN", "starting_structure": "a calculated one, made by putting other elements into a structure from the Materials Project or the Crystallography Open Database and relaxing it with the learned potential PET-OMat", "slab": {"atoms": 28, "thickness_A": 23.4, "surface_cell": {"a": 3.92, "b": 6.78, "gamma": 106.8}}}, "values": {"mean_surface_energy_J_per_m2": null, "ionisation_energy_eV": null, "electron_affinity_eV": null}, "ground_state": {"method": "r²SCAN", "program": "dft", "energy_above_hull_meV_per_atom": 40, "magnetic_order": "none"}, "notes_on_the_results": {"notes": ["As cut, the slab has an electric field inside, from a polar cut or from charge that passes between its sides, and it wasn't relaxed. Another termination of this face needn't have one. Such a field tilts a slab's levels, and makes its energy depend on its thickness. So its figures are unreliable, and none is given as a value."], "on_the_method": {"known_error": "None applies, since it gives no value."}}, "run_times": {"this_property": ["The learned potential PET-OMat, first guess at the structure, which DFT may not use (4 atoms): 10 s on 4 vCPUs (Intel Xeon).", "The learned potential PET-OMat, screening and relaxations of candidate slabs, 5 runs (at most 128 atoms): from 26 s (1 face) to 2.0 min (12 faces) on 16 vCPUs (AMD EPYC), summing to 4.9 min.", "r²SCAN relaxation in a fixed cell (28 atoms, 9 k-points, cell with vacuum, 4 steps): 1.9 min on 4 vCPUs (Intel Xeon Platinum 8259CL).", "r²SCAN relaxation in a fixed cell (40 atoms, 9 k-points, cell with vacuum, 5 steps): 34 s on 16 vCPUs (AMD EPYC).", "r²SCAN single point, 10 runs: from 5 s (4 atoms, 117 k-points) to 94 s (28 atoms, 18 k-points, cell with vacuum) on 4 vCPUs, summing to 5.8 min.", "r²SCAN single point, 10 runs: from 15 s (40 atoms, 9 k-points, cell with vacuum) to 2.1 min (56 atoms, 56 k-points, cell with vacuum) on 16 vCPUs (AMD EPYC), summing to 9.6 min.", "r²SCAN single point with band energies (40 atoms, 9 k-points, bands at 20 k-points, cell with vacuum): 38 s on 16 vCPUs (AMD EPYC).", "r²SCAN single point with band energies, 2 runs (4 atoms, bands at 1 k-point): 5 s (108 k-points) and 6 s (196 k-points) on 4 vCPUs (AMD EPYC).", "HSE06 single point with band energies (4 atoms, 196 k-points, bands at 1 k-point): 9 s on 16 vCPUs (AMD EPYC).", "HSE06 single point (28 atoms, 4 k-points, cell with vacuum): 28 s on 16 vCPUs (AMD EPYC).", "Together these used 4.9 vCPU-hours.", "These runs were for 6 cuts of its faces together."]}}